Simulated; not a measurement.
{"formula": "KPb2MoF8", "space_group": "P2/m", "property": "magnetic ground state among collinear orders", "method": {"name": "r²SCAN+U (U = 2.7 eV on Mo)", "program": "dft", "known_error": "On oxides and halides with a U in our tests, it told rightly whether a magnet has a net moment or is an antiferromagnet in 158 of 184, missed measured ordered moments by 0.3 μB on average, and gave an order to 10 of 11 that really have none. Its competing phases and elements may have used any of our builds. Put on one zero, their energies agreed within 0.13 meV per atom in nine of ten, but about one magnetic run in fifty ended in another state."}, "notes": ["The moments are spins alone, and a site's is that within a sphere whose radius is about 0.4 of its atom's shortest bond. That holds only a third to three quarters of a 4d or 5d ion's spin.", "The values with spin–orbit coupling rest on a further run, with no atom moved and the spins started along c. All the others leave it out.", "The gap in r²SCAN+U may be too narrow, but a U on Mo or W can also open a gap in a crystal that is really a metal."], "caution": "Some of these results are doubtful; see the notes after them.", "structure": {"cell": {"a": 4.369, "b": 7.922, "c": 5.699, "beta": 96.01}, "sites": [["K", "1a", 0, 0, 0], ["Pb", "2l", 0.5, 0.2511, 0.5], ["Mo", "1b", 0, 0.5, 0], ["F", "2m", 0.4796, 0, 0.7338], ["F", "2n", 0.4161, 0.5, 0.2108], ["F", "4o", 0.0522, 0.3002, 0.7641]], "relaxed_in": "r²SCAN+U (U = 2.7 eV on Mo)", "starting_structure": "a calculated one from the Alexandria database"}, "values": {"magnetic_order": "antiferromagnetic", "kind_of_order_is_decided_in_this_method": true, "net_moment_μB_per_formula_unit": 0.0, "site_moments_μB": {"Mo": [1.77, -1.77]}, "with_spin_orbit": {"sizes_of_spin_moments_μB": {"Mo": 1.77}}, "without_it_on_the_same_k_points": {"sizes_of_spin_moments_μB": {"Mo": 1.77}}, "list_of_orders": [{"order": "the ground state's order (spins opposed in all of the Mo–Mo pairs at 4.37 Å, none at 5.70 Å and all at 7.92 Å)", "energy_meV_per_magnetic_atom": -4.6}, {"order": "spins opposed in all of the Mo–Mo pairs at 4.37 Å, none at 5.70 Å and none at 7.92 Å", "energy_meV_per_magnetic_atom": -4.6}, {"order": "spins opposed in all of the Mo–Mo pairs at 4.37 Å, all at 5.70 Å and all at 7.92 Å", "energy_meV_per_magnetic_atom": -4.6}, {"order": "spins opposed in all of the Mo–Mo pairs at 4.37 Å, all at 5.70 Å and none at 7.92 Å", "energy_meV_per_magnetic_atom": -4.6}, {"order": "parallel spins", "energy_meV_per_magnetic_atom": 0}]}, "ground_state": {"method": "r²SCAN+U", "program": "dft", "energy_above_hull_meV_per_atom": 32}, "notes_on_the_results": {"notes": ["By their coarse meshes of k-points, the list's energies can be several meV off.", "Spins are opposed in all of the Mo–Mo pairs at 4.37 Å and in none at 5.70 Å. The spins form alternating (110) layers, 3.8 Å apart.", "This is the lowest state found from nine collinear starts. The list's distances and energies, per Mo, are from rougher runs with fewer k-points, on the structure relaxed from parallel spins. With the full k-points, and relaxed only where that promised a gain, this state lies 4.6 meV per Mo below parallel spins. Relaxing this order promised next to no gain, so its structure is the one to which the parallel start relaxed. The list leaves out further states, from 0.0 up."]}}